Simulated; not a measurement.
{"formula": "KPmTe4", "space_group": "P4/nbm", "property": "band gap", "method": {"name": "HSE06, without phonons or spin–orbit coupling, but for the values that name the coupling", "program": "our DFT code", "known_error": "In our tests on six semiconductors with 4f electrons in the core, HSE06's gap was narrower than the measured one, mostly an edge of absorption, by 0.35 eV on average and by up to 0.6."}, "notes": ["HSE06's band edges were sought on its k-mesh, at points where the ground state's bands lie at or near their edges, and where its own levels pointed to a narrower gap. So a place that symmetry doesn't fix is usually taken from those bands, and is only rough.", "Real 4f levels can lie within the gap, and absorb light below it.", "Coordinates of k are in the reciprocal axes of the conventional cell.", "The remaining notes are on the crystal's structure and ground state.", "Pm is calculated as trivalent, with its 4f electrons held in the core, so their moment and levels are left out. Its PAW file is pslibrary's, regenerated with an added f projector that was set by agreement with VASP.", "The ground state's values with spin–orbit coupling are our DFT code's without it, plus the changes that VASP finds in r²SCAN, since our DFT code can't add it with our PAW files that hold 4f electrons in the core."], "structure": {"origin_choice": 2, "cell": {"a": 6.899, "c": 8.669}, "sites": [["K", "2a", 0.25, 0.25, 0], ["Pm", "2b", 0.25, 0.25, 0.5], ["Te", "8m", 0.1067, 0.8933, 0.2822]], "relaxed_in": "r²SCAN+rVV10", "starting_structure": "a calculated one from the Alexandria database"}, "values": {"band_gap_eV": 0.75, "gap_type": "indirect", "valence_top_at": "Γ", "conduction_bottom_at": "near k = (0.29, 0.29, 0)", "least_direct_gap_eV": 1.58, "least_direct_gap_at": "Γ", "band_gap_with_spin_orbit_eV": 0.7, "least_direct_gap_with_spin_orbit_eV": 1.51}, "ground_state": {"method": "r²SCAN+rVV10", "program": "our DFT code", "energy_above_hull_meV_per_atom": 0, "band_gap_eV": 0.41, "band_gap_with_spin_orbit_eV": 0.36, "magnetic_order_without_4f_moments": "none"}, "notes_on_the_results": {"notes": ["The gap with spin–orbit coupling is HSE06's, less the 0.05 eV that the coupling takes from the gap in VASP's r²SCAN on this structure. That is only an estimate. The least direct gap with it is estimated in the same way. The coupling can't be added in our DFT code, since our PAW files with 4f electrons in the core are only scalar-relativistic."]}, "run_times": {"this_property": ["Our DFT code, HSE06 single point with band energies (12 atoms, 32 k-points, bands at 1 k-point): 2.2 min on 16 vCPUs (Intel Xeon)."]}}